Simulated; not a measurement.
{"formula": "Ni3Cu", "space_group": "Pm-3m", "property": "core-level shift in X-ray photoemission", "of": {"line": "Cu 2p", "reference": "copper, in space group 225"}, "method": {"name": "r²SCAN without spin–orbit coupling, with a core electron lifted to the Fermi level on one atom in a supercell of 64 atoms, and the valence electrons relaxed (ΔSCF). Our own script subtracts the reference crystal's result", "program": "VASP 6.6.1", "known_error": "Our only tests on magnets were ten lines of Fe, Co, Ni, NiO, Co₃Sn₂S₂, CuBi₂O₄ and VN (to which r²SCAN gives moments), of which divalent Cu's lay 1.5 eV below the measured one, and the others from 0.7 below to 0.4 above, while in ionic oxides without moments most lines were about 1 eV too high."}, "notes": ["A positive shift is a higher binding energy than the reference's. The initial-state part is from the level's depth in the ground state, and the screening part is positive where the hole is screened less well than in the reference. Satellites, vibrations and surfaces are left out.", "The level's depth is from the crystal's own cell, and the screening part from two runs of the supercell with the same settings, with the hole and without. There the hole's atom is a species of its own, and the others may have softer PAW files.", "The reference was calculated at its measured structure.", "The remaining notes are on the crystal's structure and ground state.", "r²SCAN can give a metal moments that are too large, or that the real one lacks, and can choose the wrong order."], "caution": "The crystal's structure or ground state is in some doubt; see the notes after the results.", "values": {"binding_energy_from_the_fermi_level_eV": 932.49, "binding_energy_shift_eV": -0.21, "initial_state_part_eV": 0.09, "screening_part_eV": -0.3, "counted_from": "the Fermi level", "reference_counted_from": "the Fermi level"}, "structure": {"cell": {"a": 3.497}, "sites": [["Ni", "3c", 0, 0.5, 0.5], ["Cu", "1a", 0, 0, 0]], "relaxed_in": "r²SCAN", "starting_structure": "an ordered model of a disordered alloy, made by putting other elements into a structure from the Materials Project or the Crystallography Open Database and relaxing it with the learned potential PET-OMat"}, "ground_state": {"method": "r²SCAN", "program": "our DFT code", "energy_above_hull_meV_per_atom": 54, "magnetic_order": "ferromagnetic"}, "notes_on_the_results": {"notes": ["The spins were started in the crystal's ferromagnetic order. The reference, copper, is calculated with no moments allowed, so any shift includes what the moments themselves do.", "The remaining notes are on the crystal's structure and ground state.", "Another structure of this formula, one from Alexandria in space group R-3m, lies 28 meV per atom below the crystal."]}, "run_times": {"this_property": ["VASP, r²SCAN ground state with its core levels, 2 runs: 18 s (1 atom, 26×26×26 k-mesh) and 87 s (4 atoms, 5,324 k-points, spin-polarised) on 16 vCPUs (AMD EPYC).", "VASP, r²SCAN ΔSCF core-level binding energy from a ground state and a core-hole run, 2 runs (4×4×4 k-mesh): 3.9 min (27 atoms) and 35 min (64 atoms, spin-polarised) on 16 vCPUs (AMD EPYC).", "Together these used 11 vCPU-hours.", "Its runs, timed or not, include those on its reference."]}}